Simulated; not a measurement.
{"formula": "NaLaMgH6", "space_group": "P3", "property": "refractive index and optical absorption", "method": {"name": "r²SCAN by independent particles, moved to HSE06's gap, without excitons, local fields, phonons or spin–orbit coupling", "program": "dft", "known_error": "In our tests on 54 crystals with direct gaps over 1.2 eV, it missed the refractive index measured below the gap by 3% on average, while Abbe numbers were about a quarter too high, and absorption near the edge was often only half the measured."}, "notes": ["r²SCAN misplaces the f levels of La, so the transitions from or to them are unreliable.", "The remaining notes are on the crystal's structure and ground state.", "The gap in r²SCAN is typically 20 to 30% too narrow, by our tests."], "values": {"refractive_index_at_long_wavelengths": 2.09, "electronic_permittivity": 4.36, "refractive_index_at_589_nm": 2.18, "refractive_index_at_589_nm_by_polarisation": {"across c": 2.17, "along c": 2.2}, "birefringence_at_long_wavelengths": 0.032, "birefringence_at_589_nm": 0.034, "abbe_number": 17, "onset_of_direct_absorption_at_1_per_μm_eV": 4.47, "onset_above_band_gap_eV": 0.35, "onset_of_direct_absorption_at_10_per_μm_eV": 4.52, "direct_absorption_at_589_nm_per_μm": 0, "efficiency_of_an_ideal_solar_cell_0.5_μm_thick_by_direct_absorption_percent": 0.0}, "structure": {"cell": {"a": 5.387, "c": 3.968}, "sites": [["Na", "1a", 0, 0, 0], ["La", "1b", "1/3", "2/3", 0.4764], ["Mg", "1c", "2/3", "1/3", 0.7969], ["H", "3d", 0.0463, 0.4586, 0.975], ["H", "3d", 0.3339, 0.2243, 0.5032]], "relaxed_in": "r²SCAN", "starting_structure": "a calculated one, made by putting other elements into a structure from the Materials Project or the Crystallography Open Database and relaxing it with the learned potential PET-OMat"}, "ground_state": {"method": "r²SCAN", "program": "dft", "energy_above_hull_meV_per_atom": 24, "magnetic_order": "none"}, "notes_on_the_results": {"notes": ["Every transition is moved up by 0.72 eV, which makes the least direct gap 4.39 eV, as in HSE06. The band gap in HSE06 is 4.12 eV, and without phonons nothing is absorbed between the two.", "The transition across r²SCAN's least direct gap, at Γ, is weak: its Kane energy 2|p|²/m is 0.13 eV, as a mean over polarisations (0.19 across c and 0.00 along c). That is summed over the 2 transitions within about 0.03 eV of the lowest. The first transition at that point whose mean Kane energy is 1 eV or more lies 0.77 eV higher.", "The polarisations' onsets lie close together: their spread, from where one reaches 1 per μm to where all do, is 0.04 eV.", "Up to 11 eV, the mean ε₂, smoothed by 0.1 eV, has 5 peaks, of which the lowest in energy and the most prominent are 7.9 at 5.2 eV, 9.3 at 5.8 eV, 7.3 at 6.7 eV and 4.7 at 8.5 eV.", "The onsets share the error of HSE06's gap. In our tests on crystals other than halides to which it gave 4 to 6 eV, HSE06 missed 14 measured band gaps by 0.4 eV on average, nearly always too narrow, and 28 edges of absorption by as much, either way."]}, "run_times": {"this_property": ["HSE06 single point with band energies (9 atoms, 48 k-points, bands at 3 k-points): 12 s on 16 vCPUs (AMD EPYC).", "r²SCAN single point with independent-particle optics (9 atoms, 162 k-points, 54 bands, k·p interpolation between the k-points): 34 s on 4 vCPUs (Intel Xeon).", "r²SCAN single point with independent-particle optics (9 atoms, 162 k-points, 1 k-point for the optics, 27 empty bands): 10 s on 4 vCPUs (Intel Xeon).", "Together these used 6.1 vCPU-minutes."]}}